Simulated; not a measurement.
{"formula": "BiSbTeSe2", "space_group": "R3m", "property": "an insulator's gap, onset of absorption and refractive index, with and without spin–orbit coupling", "method": {"name": "an absorption spectrum with spin–orbit coupling, starting from the crystal as relaxed in r²SCAN+rVV10", "program": "dft", "settings": {"gap": "HSE06", "wavelength": 589, "thickness": 500}, "run_in": "r²SCAN with spin–orbit coupling", "in_general": "Direct transitions are summed as independent particles on r²SCAN's bands, with spin–orbit coupling and without it. Both spectra get the shift that would give the plain one the chosen gap. Excitons, local fields and phonons are left out. With HSE06's gap, it missed various papers' measurements by 0.4 eV on average, mostly too low, for 15 gaps of Tl, Pb and Bi compounds, and by +4% for eight indices. The DFT code gives the band edges and the shifted dielectric function. By standard formulas, our own scripts work out the absorption, the indices and a film's limiting efficiency under the ASTM G173 spectrum, from NREL.", "caveats": ["The real crystal has Bi and Sb mixed on one site, and Te and Se on another. This is an ordered model of it, with one element in each plane."]}, "notes": ["Optical spectrum by independent particles, in the DFT code with r²SCAN and spin–orbit coupling, on the structure that r²SCAN+rVV10 relaxed, without excitons, local fields or phonons. Each transition is smeared by 0.1 eV, which limits how well an onset is placed."], "caution": "Some of these results are doubtful; see the notes after them.", "values": {"band_gap_with_spin–orbit_coupling_in_eV": null, "excess_of_the_least_direct_gap_over_the_band_gap_with_spin–orbit_coupling_in_eV": null, "photon_energy_at_which_absorption_reaches_1_per_μm_with_spin–orbit_coupling_in_eV": null, "height_of_the_onset_of_absorption_above_the_band_gap_with_spin–orbit_coupling_in_eV": null, "spread_of_the_onset_of_absorption_between_polarisations_with_spin–orbit_coupling_in_eV": null, "absorption_coefficient_at_589_nm_with_spin–orbit_coupling_in_per_μm": null, "limiting_solar_efficiency_of_a_film_500_nm_thick_with_spin–orbit_coupling_in_%": null, "refractive_index_at_589_nm_with_spin–orbit_coupling": null, "refractive_index_at_589_nm_if_that_lies_below_the_direct_gap_with_spin–orbit_coupling": null, "long-wave_refractive_index_by_independent_particles_with_spin–orbit_coupling": null, "electronic_permittivity_by_independent_particles_with_spin–orbit_coupling": null, "birefringence_at_589_nm_with_spin–orbit_coupling": null, "birefringence_at_589_nm_if_that_lies_below_the_direct_gap_with_spin–orbit_coupling": null, "long-wave_birefringence_by_independent_particles_with_spin–orbit_coupling": null, "Abbe_number_with_spin–orbit_coupling": null}, "structure": {"cell": {"a": 4.174, "c": 29.811}, "sites": [["Bi", "3a", 0, 0, 0], ["Sb", "3a", 0, 0, 0.2084], ["Te", "3a", 0, 0, 0.817], ["Se", "3a", 0, 0, 0.3854], ["Se", "3a", 0, 0, 0.6035]], "relaxed_in": "r²SCAN+rVV10", "starting_structure": "a calculated one, made by putting other elements into a structure from the Materials Project or the Crystallography Open Database and relaxing it with the learned potential PET-OMat"}, "notes_on_the_results": {"notes": ["Every transition is moved up by 0.13 eV, which without the coupling would make the least direct gap the same as in HSE06, 0.73 eV. The coupling narrows r²SCAN's least direct gap by 0.59 eV, to 0.01 eV, which the shift makes 0.14 eV. It narrows r²SCAN's band gap by 0.59 eV, and the same change turns HSE06's 0.73 eV into 0.14 eV.", "Averaged over polarisations, absorption reaches 1 per μm (10⁴ cm⁻¹) at 0.29 eV, which is 0.15 eV above the band gap of 0.14 eV, and 10 per μm at 1.01 eV. At 589 nm (2.10 eV) it is 68 per μm.", "Some polarisation reaches 1 per μm at 0.25 eV, and at 0.49 eV all of them do, a spread of 0.24 eV. By axis, it is first reached at 0.25 eV across c and 0.49 eV along c.", "Up to 7 eV, the mean ε₂ has a peak of 36 at 2.2 eV.", "With the ions held, the mean permittivity is 30.37 in the static limit, for a long-wave index of 5.51 and a birefringence of 0.853. At 589 nm the mean refractive index is 5.50 (5.35 across c and 5.86 along c), with a birefringence of 0.517. That photon's energy lies above the direct gap, so the index there is the real part of a complex one, and can change fast with the wavelength. The mean index doesn't rise from 656 nm to 486, where it is 5.58 and 4.40, so it has no Abbe number.", "Sunlight (AM1.5G) offers 69.0 mA/cm² above the band gap of 0.14 eV, of which a film 500 nm thick on a mirror, with no reflection at its front, absorbs 68.0. With only the radiative loss of a perfect absorber with that gap, the film's efficiency would be 0.5%.", "Without the coupling, by the same functional and shift, absorption would reach 1 per μm at 0.92 eV, which is 0.19 eV above its band gap of 0.73 eV; at 589 nm the absorption would be 58 per μm and the index 6.04; the film's efficiency would be 21.6%.", "Local fields would lower the index and the absorption most for light polarised perpendicular to its layers. The shift exceeds the unshifted direct gap with the coupling, so the strength of the absorption near the edge is uncertain. The coupling could be strong enough here to have inverted the bands, which this crystal's symmetry wouldn't show. If it has, this isn't an ordinary insulator's spectrum. With the coupling the unshifted direct gap is under 0.15 eV. In this sum one k-point at so narrow a gap stands for its whole cell of the mesh, or is missed, so the absorption near the edge and the permittivity can be out several times over.", "These values don't count as results."]}, "run_times": {"this_calculation": ["r²SCAN single point, 2 runs (5 atoms): 7 s (100 k-points) and 10 s (338 k-points) on 4 vCPUs (AMD EPYC).", "r²SCAN single point with band energies, 2 runs (5 atoms, 200 k-points): 7 s (bands at 3 k-points) and 13 s (bands at 88 k-points) on 4 vCPUs (AMD EPYC).", "HSE06 single point with band energies (5 atoms, 100 k-points, bands at 7 k-points): 20 s on 16 vCPUs (AMD EPYC).", "r²SCAN+SOC single point with band energies (5 atoms, 100 k-points, with a search for the band edges over many further k-points): 31 s on 16 vCPUs (Intel Xeon).", "r²SCAN+SOC ground state and band symmetries (5 atoms, 6×6×6 k-mesh): 26 s on 16 vCPUs (Intel Xeon).", "r²SCAN+SOC single point with independent-particle optics (5 atoms, 200 k-points, 12,800-point k-mesh for the optics, 54 empty bands): 25 min on 16 vCPUs (Intel Xeon).", "r²SCAN single point with independent-particle optics (5 atoms, 200 k-points, 12,800-point k-mesh for the optics, 27 empty bands): 2.3 min on 16 vCPUs (AMD EPYC).", "r²SCAN single point with independent-particle optics (5 atoms, 338 k-points, 27 empty bands): 16 min on 4 vCPUs (AMD EPYC).", "Together these used 8.8 vCPU-hours."]}}